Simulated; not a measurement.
{"formula": "Ag2CdSnS4", "space_group": "Pmn2_1", "property": "electric field gradients and quadrupole couplings", "method": {"name": "r²SCAN+rVV10", "program": "dft", "known_error": "In our tests on 74 crystals, 83 quadrupole couplings of various elements lay typically 10% from the measured ones, and within 25% four times in five, though small ones can be far off."}, "notes": ["The gradients are for atoms at rest. Vzz is the tensor's principal value of largest size. A coupling is the size of eQVzz/h, for the isotope's tabulated quadrupole moment Q (Stone, IAEA, INDC(NDS)-0833, 2021). A site's number counts its element's sites in the structure's order.", "Spin–orbit coupling is left out, which can move the gradients at and beside Sn. In our tests it moved some heavy elements' by next to nothing, and Bi's in Bi₂Se₃ by over half.", "The remaining notes are on the crystal's structure and ground state.", "r²SCAN+rVV10 puts Cu's and Ag's filled d levels too high, so such a compound's gap is typically 0.6 to 1.1 eV too narrow, and can close."], "caution": "Some of these results are doubtful; see the notes after them.", "values": {"sites": {"Ag": {"Vzz_1e21_V_per_m2": -3.4, "asymmetry": 0.83}, "Cd": {"Vzz_1e21_V_per_m2": 2.0, "asymmetry": 0.19}, "Sn": {"Vzz_1e21_V_per_m2": 1.2, "asymmetry": 0.28}, "S1": {"Vzz_1e21_V_per_m2": 11.2, "asymmetry": 0.58, "Vzz_axis": "towards a neighbouring Sn", "isotope": "33S", "quadrupole_coupling_size_MHz": 18.8, "highest_NQR_line_MHz": 9.92}, "S2": {"Vzz_1e21_V_per_m2": 11.8, "asymmetry": 0.44, "Vzz_axis": "along c (towards a neighbouring Sn)", "isotope": "33S", "quadrupole_coupling_size_MHz": 19.9, "highest_NQR_line_MHz": 10.3}, "S3": {"Vzz_1e21_V_per_m2": 10.3, "asymmetry": 0.3, "Vzz_axis": "towards a neighbouring Sn", "isotope": "33S", "quadrupole_coupling_size_MHz": 17.3, "highest_NQR_line_MHz": 8.76}}}, "structure": {"cell": {"a": 7.993, "b": 7.169, "c": 6.752}, "sites": [["Ag", "4b", 0.2461, 0.1727, 0], ["Cd", "2a", 0, 0.3463, 0.4821], ["Sn", "2a", 0, 0.6691, 0.9857], ["S", "2a", 0, 0.3555, 0.8596], ["S", "2a", 0, 0.6725, 0.3424], ["S", "4b", 0.2433, 0.838, 0.8715]], "relaxed_in": "r²SCAN+rVV10", "starting_structure": "a calculated one from the Open Quantum Materials Database"}, "ground_state": {"method": "r²SCAN+rVV10", "program": "dft", "energy_above_hull_meV_per_atom": 8, "magnetic_order": "none"}, "notes_on_the_results": {"notes": ["By Löwdin's projections, S1's p orbital along the axis of Vzz holds 1.40 electrons, and the two across it 1.75 each on average; S2's p orbital along the axis of Vzz holds 1.40 electrons, and the two across it 1.76 each on average; S3's p orbital along the axis of Vzz holds 1.41 electrons, and the two across it 1.74 each on average. These counts move charge from anions to cations, so they compare only between sites with like neighbours, and to about 0.03 electron. In our tests such counts followed large changes of a gradient, but not always those of about 10%.", "Where the asymmetry is near 1, Vzz's sign and axis say little."]}, "run_times": {"this_property": ["r²SCAN+rVV10 single point with electric field gradients (16 atoms, 96 k-points): 36 s on 4 vCPUs (AMD EPYC).", "r²SCAN+rVV10 single point (16 atoms, 96 k-points): 58 s on 4 vCPUs (AMD EPYC).", "Together these used 6.3 vCPU-minutes."]}}